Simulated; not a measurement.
{"formula": "CuInI2Br2", "space_group": "P1", "property": "band gap", "method": {"name": "HSE06, without phonons or spin–orbit coupling, but for the values that name the coupling", "program": "dft", "known_error": "In our tests on 80 compounds of Cu or Ag, HSE06 missed the measured gap by 0.35 eV on average, and was usually too narrow."}, "notes": ["The change that spin–orbit coupling makes to the gap is from HSE06 made self-consistent with it.", "The remaining notes are on the crystal's structure and ground state.", "r²SCAN binds monovalent Cu in halides too weakly against divalent Cu and the metal, by 0.3 to 0.5 eV for each Cu atom in our tests against measurement. So it makes the real CuCl, CuBr and CuI unstable, and halides with less Cu too stable."], "values": {"band_gap_eV": 2.48, "gap_type": "direct", "valence_top_at": "Γ", "conduction_bottom_at": "Γ", "least_direct_gap_eV": 2.48, "band_gap_with_spin_orbit_eV": 2.34, "least_direct_gap_with_spin_orbit_eV": 2.34}, "structure": {"cell": {"a": 5.871, "b": 5.887, "c": 7.056, "alpha": 113.58, "beta": 113.08, "gamma": 90.26}, "sites": [["Cu", "1a", 0, 0, 0], ["In", "1a", 0.7554, 0.2379, 0.4997], ["I", "1a", 0.1553, 0.6346, 0.7613], ["I", "1a", 0.363, 0.3848, 0.2356], ["Br", "1a", 0.6305, 0.1104, 0.7576], ["Br", "1a", 0.877, 0.8633, 0.2388]], "relaxed_in": "r²SCAN+rVV10", "starting_structure": "a calculated one from the Open Quantum Materials Database"}, "ground_state": {"method": "r²SCAN+rVV10", "program": "dft", "energy_above_hull_meV_per_atom": 43, "band_gap_eV": 1.51, "band_gap_with_spin_orbit_eV": 1.44, "magnetic_order": "none"}, "run_times": {"this_property": ["HSE06 single point, 2 runs (6 atoms): 5 s (3×3×3 k-mesh) and 19 s (4×4×4 k-mesh) on 16 vCPUs.", "HSE06+SOC single point (6 atoms, 3×3×3 k-mesh): 35 s on 16 vCPUs (Intel Xeon).", "Together these used 16 vCPU-minutes."]}}